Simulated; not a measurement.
{"material": "amorphous SiO₂/largely crystalline HfO₂ with an oxide layer of 75% Gd and 25% Sr", "family": "dipole layers between amorphous silica and largely crystalline hafnia", "design": {"dopant": "Sr", "codopant": "Gd", "share": 75}, "added_cations_1e14_per_cm2": {"Gd": 5.44, "Sr": 1.81}, "method": "Learned potentials made this structure. NEP89 quenched the two films, and PET-MAD relaxed them, and then, with every mass set to 25 u, melted the middle of the stack at 5000 K, held it at 3200 K for 4.5 ps, cooled it to 1400 K in 9 ps and then to 100 K, and relaxed it. r²SCAN in VASP at 420 eV (PAW, Γ point, dipole correction) then relaxed it for up to 12 steps, towards 0.12 eV/Å. Atoms tagged 0 stayed where the potentials put them, and those tagged 2 moved as one body. A threshold shift is the vacuum step of a blank, which is the same stack with a layer of HfO₂, less this stack's. The learned potential is poor for open 4f shells, so it melted Y in place of Gd, and only the DFT relaxation tells the two apart. There Gd is trivalent, with its 4f electrons held in the core, so their levels are left out of the gap. Our DFT code has no PAW file of Eu, Gd or Yb with 4f in the core, so VASP calculated these cells. The undoped ones are our DFT code's.", "check_against_measurements": "This method missed its check: for six elements, differences between mean shifts were 0.32 V off, where 0.25 was allowed and predicting no change gives 0.44. That supports a large change's direction, and not its size. The other quantities are unchecked. Measured with Gd alone, in other stacks: about −0.35 V from a cap of unknown dose, though +0.11 V without the gate's silicon overlayer (Caraveo-Frescas et al., Applied Physics Letters, 2012). Measured with Sr alone, in other stacks: the most negative of five caps of unknown dose (Kirsch et al., Applied Physics Letters, 2008), whose shifts were 0.25 to 0.6 V in size (Sivasubramani et al., VLSI Symposium 2007).", "limits": "There is no silicon channel, gate metal or fixed charge, and the layer was put at the interface by hand. The potentials have no explicit long-range electrostatics. PET-MAD's energies favour large dipoles more than r²SCAN's do, so it probably exaggerates differences between layers. The slab's free faces can set its gap. The melt's height is fixed by an assumed volume for each oxide, which the added thickness mostly repeats.", "note": "This is one small glass. Its step scatters from glass to glass by 0.6 to 1.2 V, depending on the layer, so only the mean of many is a prediction. A state's shares are of its weight inside VASP's PAW spheres, and another division would give other shares.", "zero_of_the_shifts": "The blank only adds HfO₂ to HfO₂, which should shift nothing, yet its vacuum step lies 0.26 ± 0.05 V from that of the stack with no layer, for an unknown cause. So the zero of these shifts is unsure by about that much, and those from the blank were mostly more negative than the measured ones.", "threshold_shift_of_all_cells_V": {"mean": -0.618, "standard_error": 0.074, "cells": 128, "mean_from_the_stack_with_no_layer": -0.353}, "r2SCAN": {"vacuum_step_hafnia_less_silica_eV": -0.939, "slab_gap_eV": 4.119, "highest_filled_state_shares": {"O": 0.93, "Si": 0.0, "Hf": 0.07, "Gd": 0.0, "Sr": 0.0}, "lowest_empty_state_shares": {"O": 0.15, "Si": 0.0, "Hf": 0.82, "Gd": 0.02, "Sr": 0.0}, "threshold_shift_V": 0.191, "largest_force_left_eV_per_angstrom": 0.084, "dopants": {"Gd": {"effective_coordination_number": 5.35, "oxygen_bond_angstrom": 2.341, "share_of_its_oxygens_on_Si": 0.43, "share_of_its_oxygens_on_Hf": 0.61}, "Sr": {"effective_coordination_number": 5.71, "oxygen_bond_angstrom": 2.554, "share_of_its_oxygens_on_Si": 0.73, "share_of_its_oxygens_on_Hf": 0.27}}, "Si_O_Si_bridges": 41, "oxygens_on_one_Si": 14, "O_O_bonds": 0}, "structure_from_the_learned_potentials": {"cell_angstrom": [10.5, 10.5, 29.0], "elements": "O Si Si O Si Si O O O O O O O O Si Si O Si O O Si O Si O O O O O O O O O Si Si Si Si O Si O O O O O O O O O Si Si Si O O Si O Si Si Si O O Si O Si O O O O O O O O Si O O O O Hf O Hf Hf O O Hf O O Hf O O O O O O O O O Hf O O O O Hf Hf O Hf Hf Hf O O Hf O Hf O O Hf Hf Hf O Hf O Hf Hf O Hf O O O O O O O O O O O O Hf O O Hf O O Hf Hf O O O Gd Gd O O O O O O Gd Gd O Sr O O Sr Gd O Gd", "tags": "0011110101001001111010101000011110000011100111111000010001011110000010012121122121112112222211121212122112222122222112121111111221211112222112121111111111111111111", "positions_angstrom": [[3.792, 8.636, 7.572], [7.759, 6.128, 5.839], [9.519, 1.319, 9.402], [6.225, 0.56, 10.295], [10.456, 8.784, 8.88], [1.525, 7.76, 11.486], [2.529, 9.743, 5.643], [4.31, 5.14, 9.786], [0.84, 8.974, 7.446], [9.56, 7.43, 8.803], [9.82, 1.981, 7.975], [0.315, 0.647, 5.955], [0.901, 8.528, 10.189], [5.934, 2.507, 5.549], [5.158, 8.145, 8.314], [6.077, 0.584, 11.978], [2.062, 0.508, 12.087], [3.21, 1.048, 8.96], [5.041, 1.587, 12.735], [5.305, 6.587, 7.931], [1.679, 8.177, 14.355], [7.894, 6.068, 7.45], [4.175, 9.228, 10.816], [7.062, 10.428, 5.503], [8.257, 2.307, 9.944], [6.581, 5.103, 5.391], [7.075, 1.338, 7.701], [5.059, 8.904, 5.266], [7.426, 7.683, 5.43], [5.144, 8.293, 9.902], [1.536, 6.173, 11.573], [5.582, 2.918, 9.876], [8.242, 3.828, 10.731], [0.003, 4.905, 5.978], [1.467, 10.311, 6.728], [2.9, 5.617, 5.772], [6.392, 8.9, 7.571], [5.436, 4.038, 5.856], [8.973, 3.566, 12.114], [4.413, 8.902, 20.098], [0.075, 1.533, 10.648], [0.161, 3.307, 5.825], [8.515, 2.015, 5.652], [5.162, 9.64, 12.06], [0.925, 8.33, 12.902], [4.41, 4.442, 12.184], [2.603, 2.161, 9.98], [1.617, 1.785, 11.226], [6.053, 1.591, 9.033], [7.073, 1.446, 6.082], [10.377, 5.223, 7.577], [4.625, 1.343, 8.28], [3.629, 8.592, 5.936], [8.852, 4.935, 9.704], [6.535, 8.962, 5.932], [9.963, 1.967, 6.355], [4.356, 5.309, 8.196], [0.507, 7.932, 15.493], [9.2, 5.596, 5.257], [5.198, 4.2, 10.784], [3.399, 10.227, 9.868], [8.581, 2.062, 16.146], [9.559, 10.175, 9.158], [1.372, 5.433, 5.304], [4.016, 4.548, 5.185], [2.956, 5.472, 7.398], [5.168, 4.098, 7.472], [2.117, 0.875, 7.802], [2.711, 6.896, 14.327], [3.246, 7.139, 5.364], [9.157, 5.873, 8.43], [1.482, 2.96, 12.32], [4.332, 7.403, 23.815], [7.978, 0.871, 19.663], [0.834, 10.217, 23.77], [4.498, 1.881, 17.211], [3.508, 6.273, 18.666], [0.834, 3.597, 22.28], [4.334, 8.849, 22.293], [9.93, 2.707, 16.885], [6.086, 5.012, 21.798], [2.587, 8.039, 19.45], [6.423, 6.363, 17.608], [6.556, 9.303, 17.872], [4.333, 3.596, 22.282], [8.098, 3.79, 19.964], [0.73, 1.613, 14.694], [6.086, 10.262, 21.808], [0.833, 4.962, 23.755], [7.831, 10.216, 23.769], [7.836, 4.963, 23.755], [2.584, 5.011, 21.799], [8.208, 7.981, 16.268], [2.296, 8.922, 17.81], [9.687, 9.965, 19.738], [7.831, 2.159, 23.811], [5.01, 1.12, 18.903], [7.831, 7.403, 23.813], [8.653, 0.415, 15.927], [6.083, 6.258, 23.385], [6.771, 6.627, 15.669], [4.332, 2.157, 23.813], [0.834, 8.85, 22.295], [1.326, 3.041, 16.041], [8.996, 2.347, 18.878], [2.584, 2.482, 21.998], [9.584, 7.736, 22.003], [7.834, 8.85, 22.294], [9.582, 10.262, 21.813], [6.057, 10.186, 19.695], [6.083, 7.736, 22.002], [2.583, 10.263, 21.811], [9.583, 6.257, 23.385], [9.582, 1.015, 23.394], [2.583, 6.258, 23.385], [2.582, 1.415, 16.692], [9.82, 5.5, 19.784], [0.834, 2.159, 23.81], [7.965, 7.719, 18.352], [6.083, 1.011, 23.392], [7.969, 6.344, 19.812], [9.927, 6.242, 15.863], [3.058, 3.481, 14.927], [0.904, 8.996, 20.247], [0.534, 3.806, 19.973], [4.242, 3.935, 20.133], [7.801, 8.929, 20.124], [9.582, 2.484, 21.999], [4.338, 10.215, 23.767], [5.528, 0.804, 15.874], [4.334, 4.962, 23.755], [5.021, 3.794, 17.336], [0.717, 4.867, 15.193], [1.147, 6.379, 19.754], [6.914, 9.825, 15.979], [9.584, 5.011, 21.797], [6.082, 2.483, 21.999], [7.832, 3.598, 22.28], [2.584, 7.737, 22.003], [2.183, 4.091, 17.634], [2.473, 4.727, 19.543], [2.583, 1.013, 23.393], [9.514, 5.916, 17.763], [0.834, 7.403, 23.814], [3.134, 8.213, 11.528], [6.128, 4.872, 19.351], [2.25, 4.801, 13.083], [8.302, 2.68, 14.712], [2.305, 9.612, 14.808], [6.781, 4.527, 11.206], [10.483, 0.905, 18.671], [7.551, 0.661, 12.636], [9.681, 8.776, 18.175], [9.496, 1.768, 13.1], [0.916, 10.058, 16.752], [5.263, 5.599, 14.866], [6.204, 3.509, 13.791], [7.589, 2.365, 17.403], [6.092, 8.382, 14.846], [4.814, 7.259, 13.089], [3.717, 5.283, 16.465], [8.301, 5.664, 14.911], [2.904, 1.106, 13.943]]}, "structure_after_r2SCAN": {"cell_angstrom": [10.5, 10.5, 29.0], "elements": "O Si Si O Si Si O O O O O O O O Si Si O Si O O Si O Si O O O O O O O O O Si Si Si Si O Si O O O O O O O O O Si Si Si O O Si O Si Si Si O O Si O Si O O O O O O O O Si O O O O Hf O Hf Hf O O Hf O O Hf O O O O O O O O O Hf O O O O Hf Hf O Hf Hf Hf O O Hf O Hf O O Hf Hf Hf O Hf O Hf Hf O Hf O O O O O O O O O O O O Hf O O Hf O O Hf Hf O O O Gd Gd O O O O O O Gd Gd O Sr O O Sr Gd O Gd", "tags": "0011110101001001111010101000011110000011100111111000010001011110000010012121122121112112222211121212122112222122222112121111111221211112222112121111111111111111111", "positions_angstrom": [[3.792, 8.636, 7.572], [7.759, 6.128, 5.839], [9.533, 1.275, 9.381], [6.312, 0.495, 10.241], [10.454, 8.776, 8.865], [1.596, 7.713, 11.382], [2.529, 9.743, 5.643], [4.323, 5.101, 9.776], [0.84, 8.974, 7.446], [9.561, 7.421, 8.809], [9.82, 1.981, 7.975], [0.315, 0.647, 5.955], [0.928, 8.551, 10.153], [5.934, 2.507, 5.549], [5.158, 8.145, 8.314], [6.265, 0.51, 11.924], [2.235, 0.649, 12.07], [3.21, 1.068, 8.952], [5.336, 1.611, 12.668], [5.305, 6.587, 7.931], [1.962, 8.043, 14.196], [7.894, 6.068, 7.45], [4.205, 9.259, 10.803], [7.062, 10.428, 5.503], [8.311, 2.288, 9.937], [6.581, 5.103, 5.391], [7.075, 1.338, 7.701], [5.059, 8.904, 5.266], [7.426, 7.683, 5.43], [5.195, 8.331, 9.896], [1.579, 6.128, 11.386], [5.64, 2.872, 9.862], [8.273, 3.805, 10.704], [0.003, 4.905, 5.978], [1.467, 10.311, 6.728], [2.9, 5.617, 5.772], [6.392, 8.9, 7.571], [5.436, 4.038, 5.856], [8.864, 3.493, 12.144], [4.857, 8.61, 19.844], [0.151, 1.391, 10.572], [0.161, 3.307, 5.825], [8.515, 2.015, 5.652], [5.181, 9.674, 12.06], [1.055, 8.245, 12.835], [4.471, 4.351, 12.14], [2.629, 2.229, 9.933], [1.644, 1.829, 11.174], [6.065, 1.549, 9.016], [7.073, 1.446, 6.082], [10.377, 5.223, 7.577], [4.625, 1.343, 8.28], [3.629, 8.592, 5.936], [8.907, 4.918, 9.702], [6.535, 8.962, 5.932], [9.963, 1.967, 6.355], [4.356, 5.309, 8.196], [0.859, 7.769, 15.379], [9.2, 5.596, 5.257], [5.24, 4.155, 10.742], [3.413, 10.251, 9.86], [8.907, 1.907, 16.1], [9.522, 10.14, 9.103], [1.372, 5.433, 5.304], [4.016, 4.548, 5.185], [2.956, 5.472, 7.398], [5.168, 4.098, 7.472], [2.117, 0.875, 7.802], [2.967, 6.755, 14.077], [3.246, 7.139, 5.364], [9.157, 5.873, 8.43], [1.238, 3.024, 12.163], [4.779, 7.066, 23.543], [8.45, 0.571, 19.436], [1.282, 9.88, 23.498], [4.883, 1.652, 17.056], [3.904, 5.993, 18.448], [1.281, 3.26, 22.008], [4.782, 8.512, 22.021], [10.313, 2.48, 16.804], [6.533, 4.675, 21.527], [3.022, 7.764, 19.214], [6.831, 6.127, 17.351], [6.962, 9.042, 17.635], [4.78, 3.259, 22.01], [8.558, 3.503, 19.8], [1.039, 1.445, 14.597], [6.533, 9.925, 21.537], [1.28, 4.626, 23.483], [8.279, 9.88, 23.498], [8.283, 4.627, 23.483], [3.031, 4.674, 21.527], [8.598, 7.758, 16.016], [2.758, 8.654, 17.581], [10.11, 9.657, 19.494], [8.278, 1.822, 23.539], [5.446, 0.854, 18.712], [8.278, 7.067, 23.542], [8.966, 0.269, 15.839], [6.53, 5.922, 23.113], [7.11, 6.483, 15.42], [4.779, 1.82, 23.541], [1.281, 8.514, 22.024], [1.651, 2.883, 15.854], [9.523, 2.074, 18.78], [3.032, 2.145, 21.726], [10.031, 7.399, 21.732], [8.281, 8.513, 22.022], [10.03, 9.926, 21.542], [6.491, 9.899, 19.448], [6.53, 7.399, 21.73], [3.03, 9.926, 21.539], [10.03, 5.92, 23.113], [10.029, 0.678, 23.122], [3.03, 5.922, 23.113], [3.004, 1.23, 16.43], [10.241, 5.218, 19.547], [1.281, 1.822, 23.538], [8.37, 7.439, 18.115], [6.53, 0.674, 23.12], [8.411, 6.06, 19.565], [10.204, 6.115, 15.65], [3.299, 3.352, 14.706], [1.327, 8.676, 19.986], [0.941, 3.492, 19.713], [4.667, 3.616, 19.853], [8.225, 8.621, 19.871], [10.03, 2.147, 21.728], [4.785, 9.878, 23.495], [5.885, 0.589, 15.714], [4.782, 4.626, 23.484], [5.416, 3.55, 17.03], [0.993, 4.71, 15.038], [1.557, 6.077, 19.537], [7.276, 9.639, 15.772], [10.032, 4.674, 21.526], [6.529, 2.146, 21.727], [8.279, 3.261, 22.009], [3.031, 7.4, 21.731], [2.582, 3.814, 17.441], [2.9, 4.451, 19.323], [3.031, 0.677, 23.121], [9.904, 5.705, 17.53], [1.281, 7.066, 23.542], [3.2, 8.178, 11.452], [6.604, 4.484, 19.024], [2.337, 4.74, 12.934], [8.608, 2.554, 14.685], [2.677, 9.43, 14.624], [6.814, 4.558, 11.102], [10.98, 0.62, 18.529], [7.748, 0.466, 12.546], [10.076, 8.518, 17.912], [9.759, 1.673, 13.029], [1.32, 9.876, 16.602], [5.584, 5.506, 14.628], [6.642, 3.493, 13.626], [7.98, 2.258, 17.388], [6.444, 8.236, 14.613], [5.069, 7.132, 12.862], [4.063, 5.087, 16.23], [8.602, 5.481, 14.669], [3.348, 0.954, 13.895]]}, "run_times": ["melt and quench of 2 cells with the learned potential PET-MAD, 64 runs (163 atoms): 2,127 to 6,183 s each on 4 vCPUs (AMD EPYC, Intel Xeon).", "r²SCAN relaxation in VASP, 128 runs (163 atoms): 764 to 6,133 s each on 16 vCPUs (AMD EPYC, Intel Xeon).", "HSE06 single point in VASP, 4 runs (163 atoms): 1,410 to 1,821 s each on 16 vCPUs (AMD EPYC, Intel Xeon)."]}